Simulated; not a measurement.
{"formula": "Sr3PtAg", "space_group": "Cmmm", "property": "plasma frequency and Fermi velocity", "method": {"name": "r²SCAN", "program": "The DFT code and BoltzTraP2 26.3.1", "known_error": "In our tests on 28 metals, its plasma frequencies missed the measured ones by 13% in the median and were mostly too high, most of all in the magnets Fe and FeSn, at 1.7 and 2.6 times the measured."}, "notes": ["BoltzTraP2 interpolated the bands from 680 irreducible k-points. The sums over the Fermi surface are at 300 K, without spin–orbit coupling. The plasma frequency is Drude's, unscreened. All electrons are taken to have one mean free path λ, which isn't calculated. Correlations that make electrons heavier are left out."], "values": {"plasma_frequency_eV": 1.86, "rms_fermi_velocity_1e5_m_per_s": 4.31, "resistivity_times_mean_free_path_1e-16_ohm_m2": 64.4, "lowest_plasma_frequency_eV": 1.66, "highest_plasma_frequency_eV": 2.0, "resistivity_times_mean_free_path_along_best_axis_1e-16_ohm_m2": 56.7, "resistivity_times_mean_free_path_along_worst_axis_1e-16_ohm_m2": 82.9}, "structure": {"cell": {"a": 10.762, "b": 15.184, "c": 4.353}, "sites": [["Sr", "4i", 0, 0.3386, 0], ["Sr", "8q", 0.1859, 0.1257, 0.5], ["Pt", "4e", 0.25, 0.25, 0], ["Ag", "2a", 0, 0, 0], ["Ag", "2c", 0.5, 0, 0.5]], "relaxed_in": "r²SCAN", "starting_structure": "a calculated one from the Alexandria database"}, "ground_state": {"method": "r²SCAN", "program": "dft", "energy_above_hull_meV_per_atom": 96, "magnetic_order": "none"}, "notes_on_the_results": {"notes": ["The plasma frequency is 2.00 eV along c, 1.90 along a and 1.66 along b, with a root mean square of 1.86. On their own k-mesh, these sums have 0.25 states per eV and atom at the Fermi level.", "The resistivity times λ is 56.7 × 10⁻¹⁶ Ω m² along c, 59.3 along a and 82.9 along b, with a harmonic mean of 64.4."]}, "run_times": {"this_property": ["r²SCAN single point with band energies, 7 runs (10 atoms, 144 k-points): from 6 s (bands at 48 k-points) to 44 s (bands at 680 k-points) on 16 vCPUs, summing to 2.3 min.", "BoltzTraP2, band interpolation and Boltzmann transport, 4 runs (10 atoms, 6 bands): from 3 s (48 irreducible k-points) to 6 s (680 irreducible k-points) on 4 vCPUs (AMD EPYC), summing to 15 s.", "Together these used 37 vCPU-minutes."]}}